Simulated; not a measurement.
{"formula": "LaYCo4B4", "space_group": "P4/mmm", "property": "electric field gradients and quadrupole couplings", "method": {"name": "r²SCAN", "program": "dft", "known_error": "In our tests on 74 crystals, 83 quadrupole couplings of various elements lay typically 10% from the measured ones, and within 25% four times in five, though small ones can be far off."}, "notes": ["The gradients are for atoms at rest. Vzz is the tensor's principal value of largest size. A coupling is the size of eQVzz/h, for the isotope's tabulated quadrupole moment Q (Stone, IAEA, INDC(NDS)-0833, 2021). A site's number counts its element's sites in the structure's order.", "The remaining notes are on the crystal's structure and ground state.", "r²SCAN puts the magnetic metals Cr, Fe and Co too low in energy beside many of their compounds, so one that has been made can seem unstable, most of all where that element is among its competing phases."], "caution": "Some of these results are doubtful; see the notes after them.", "structure": {"cell": {"a": 3.555, "c": 9.864}, "sites": [["La", "1a", 0, 0, 0], ["Y", "1d", 0.5, 0.5, 0.5], ["Co", "4i", 0, 0.5, 0.2632], ["B", "2g", 0, 0, 0.3519], ["B", "2h", 0.5, 0.5, 0.1766]], "relaxed_in": "r²SCAN", "starting_structure": "a guess, made by putting other elements into another crystal's structure, and relaxing or resizing it with learned potentials"}, "values": {"sites": {"La": {"Vzz_1e21_V_per_m2": -24.6, "asymmetry": 0.0, "isotope": "139La", "quadrupole_coupling_size_MHz": 122, "highest_NQR_line_MHz": 26.2}, "Y": {"Vzz_1e21_V_per_m2": -9.85, "asymmetry": 0.0}, "Co": {"Vzz_1e21_V_per_m2": 1.62, "asymmetry": 0.08, "isotope": "59Co", "quadrupole_coupling_size_MHz": 16.5, "highest_NQR_line_MHz": 3.53}, "B1": {"Vzz_1e21_V_per_m2": 0.99, "asymmetry": 0.0, "Vzz_axis": "along c", "isotope": "11B", "quadrupole_coupling_size_MHz": 0.967, "highest_NQR_line_MHz": 0.483}, "B2": {"Vzz_1e21_V_per_m2": 0.87, "asymmetry": 0.0, "Vzz_axis": "along c", "isotope": "11B", "quadrupole_coupling_size_MHz": 0.851, "highest_NQR_line_MHz": 0.425}}}, "ground_state": {"method": "r²SCAN", "program": "dft", "energy_above_hull_meV_per_atom": 1, "magnetic_order": "none"}, "notes_on_the_results": {"notes": ["By Löwdin's projections, B1's p orbital along the axis of Vzz holds 0.83 electrons, and the two across it 0.93 each on average; B2's p orbital along the axis of Vzz holds 0.84 electrons, and the two across it 0.91 each on average. These counts move charge from anions to cations, so they compare only between sites with like neighbours, and to about 0.03 electron. In our tests an imbalance of under 0.2 electron followed the gradient poorly.", "At La, Y and Co, a coarser mesh of k-points may change the gradient by up to a quarter, or by 0.04 × 10²¹ V/m² where it is small."]}, "run_times": {"this_property": ["r²SCAN single point with electric field gradients (10 atoms, 3,072 k-points): 13 s on 16 vCPUs (AMD EPYC).", "r²SCAN single point with electric field gradients (10 atoms, 1,568 k-points): 27 s on 4 vCPUs (AMD EPYC).", "r²SCAN single point (10 atoms, 726 k-points): 20 s on 4 vCPUs (AMD EPYC).", "Together these used 6.6 vCPU-minutes."]}}